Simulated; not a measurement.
{"material": "amorphous Fe₇₃Si₁₄Zr₁₃", "nominal_atomic_percent": {"Fe": 73.0, "Si": 14.0, "Zr": 13.0}, "how_its_cells_were_made": "The learned potential PET-OMat-S 1.0 cooled 4 melts of about 100 atoms (starting temperature 1800 to 2100 K) at 20 to 23 K/ps, with its pressure corrected to DFT's, to 45% of their starting temperature, and then to 300 K in a few ps. VASP, in r²SCAN at one k-point, with collinear spin from a ferromagnetic start, then relaxed each glass's atoms and volume at 0 K. So fast a quench leaves more disorder than a real glass has, and the composition may really crystallise or unmix.", "cell": "Number 4 of 4. One cell's values scatter about the glass's.", "atoms_in_the_cell": {"Fe": 73, "Si": 14, "Zr": 13}, "structure": {"method": "A learned potential's quench, relaxed in r²SCAN by VASP.", "cubic_cell_side_angstrom": 11.004, "positions_angstrom": {"Fe": [[6.47, 1.74, 4.41], [10.42, 3.11, 10.02], [4.61, 5.25, 6.21], [2.58, 1.83, 2.33], [1.54, 7.95, 4.88], [4.71, 9.79, 9.1], [5.74, 5.8, 9.09], [7.71, 2.16, 9.11], [4.86, 7.56, 7.73], [2.27, 5.89, 7.44], [9.01, 2.24, 4.27], [9.55, 1.48, 1.68], [2.31, 9.2, 10.7], [1.94, 4.06, 2.73], [4.2, 3.48, 3.8], [5.96, 10.58, 5.04], [3.7, 0.23, 10.73], [9.72, 7.17, 9.18], [8.24, 8.77, 10.52], [0.35, 7.76, 7.29], [2.33, 10.9, 8.74], [7.49, 1.27, 0.39], [9.05, 6.88, 6.78], [5.8, 3.52, 7.71], [8.21, 10.88, 5.49], [10.19, 5.48, 10.99], [2.47, 6.8, 0.84], [3.72, 9.0, 3.97], [0.13, 6.06, 5.67], [10.06, 8.99, 5.53], [4.21, 8.57, 1.07], [3.87, 4.11, 1.33], [4.75, 2.16, 5.88], [6.0, 3.74, 10.45], [10.52, 1.18, 5.81], [1.71, 2.93, 8.65], [6.13, 10.29, 0.46], [0.43, 10.59, 1.77], [9.92, 2.78, 7.75], [3.62, 7.07, 9.79], [2.28, 5.13, 4.97], [3.93, 1.64, 8.23], [0.75, 3.64, 6.46], [0.3, 1.86, 3.16], [6.19, 4.37, 1.85], [10.65, 8.67, 3.25], [6.71, 8.4, 1.75], [0.22, 0.94, 8.33], [2.03, 2.52, 4.67], [6.16, 0.82, 7.31], [8.46, 3.49, 0.35], [7.47, 0.22, 2.82], [7.36, 7.62, 8.46], [3.14, 10.57, 1.93], [3.83, 4.5, 8.91], [5.86, 8.07, 10.29], [8.85, 4.75, 2.54], [9.31, 4.39, 6.02], [2.06, 1.29, 6.68], [7.2, 10.46, 9.22], [9.16, 9.31, 7.87], [5.65, 1.27, 9.82], [0.36, 9.39, 9.13], [8.23, 8.94, 3.81], [1.17, 7.0, 9.52], [7.78, 2.45, 6.46], [4.93, 6.04, 0.46], [9.07, 6.49, 4.34], [8.96, 9.87, 1.58], [4.03, 0.77, 4.05], [9.04, 7.35, 2.05], [10.85, 3.99, 4.18], [10.96, 5.21, 8.19]], "Si": [[1.94, 8.54, 2.41], [0.87, 10.12, 6.84], [8.8, 0.64, 7.64], [3.59, 7.28, 5.67], [3.71, 2.65, 10.42], [7.02, 6.41, 2.91], [6.55, 9.48, 7.18], [3.1, 3.55, 6.76], [9.8, 10.95, 3.66], [5.37, 10.05, 2.81], [7.62, 2.64, 2.46], [6.74, 5.88, 6.94], [2.57, 8.47, 8.27], [10.78, 3.57, 1.45]], "Zr": [[6.19, 7.81, 5.13], [8.35, 4.69, 8.7], [5.17, 1.7, 1.63], [3.83, 10.07, 6.45], [6.78, 4.39, 4.67], [1.71, 4.65, 10.7], [9.59, 0.17, 10.27], [4.08, 6.31, 3.11], [0.49, 6.17, 2.74], [1.32, 1.34, 11.0], [1.5, 10.7, 4.24], [7.62, 6.18, 0.18], [10.88, 8.25, 0.48]]}}, "density": {"method": "The volume that VASP's r²SCAN gave after the learned potential's quench.", "known_error": "Against 31 measured amorphous metals it was 3% high on average, and its root-mean-square error in a change was 9%.", "g_per_cm3": 7.05}}